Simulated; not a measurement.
{"formula": "LiGa(SO4)2", "space_group": "C2/m", "property": "refractive index and optical absorption", "method": {"name": "r²SCAN by independent particles, moved to HSE06's gap, without excitons, local fields, phonons or spin–orbit coupling", "program": "dft", "known_error": "In our tests on 54 crystals with direct gaps over 1.2 eV, it missed the refractive index measured below the gap by 3% on average, while Abbe numbers were about a quarter too high, and absorption near the edge was often only half the measured."}, "notes": ["The onsets share the error of HSE06's gap. In our tests on 19 crystals other than halides to which it gave over 6 eV, HSE06 missed the measured gap, mostly an edge of absorption, by 0.65 eV on average, and was usually too narrow.", "Coordinates of k are in the reciprocal axes of the conventional cell.", "The remaining notes are on the crystal's structure and ground state.", "The gap in r²SCAN is typically 20 to 30% too narrow, by our tests."], "values": {"refractive_index_at_long_wavelengths": 1.64, "electronic_permittivity": 2.71, "refractive_index_at_589_nm": 1.66, "refractive_index_at_589_nm_by_polarisation": {"at 29° from a": 1.65, "along b": 1.65, "at 32° from c": 1.67}, "birefringence_at_long_wavelengths": 0.024, "birefringence_at_589_nm": 0.025, "abbe_number": 78, "onset_of_direct_absorption_at_1_per_μm_eV": 7.4, "onset_above_band_gap_eV": 0.93, "onset_of_direct_absorption_at_10_per_μm_eV": 7.77, "direct_absorption_at_589_nm_per_μm": 0, "efficiency_of_an_ideal_solar_cell_0.5_μm_thick_by_direct_absorption_percent": 0.0}, "structure": {"cell": {"a": 7.796, "b": 5.134, "c": 6.562, "beta": 92.72}, "sites": [["Li", "2a", 0, 0, 0], ["Ga", "2c", 0, 0, 0.5], ["S", "4i", 0.3451, 0, 0.2677], ["O", "4i", 0.2448, 0, 0.0789], ["O", "4i", 0.2411, 0, 0.451], ["O", "8j", 0.0409, 0.2643, 0.7198]], "relaxed_in": "r²SCAN", "starting_structure": "a calculated one, made by putting other elements into a structure from the Materials Project or the Crystallography Open Database and relaxing it with the learned potential PET-OMat"}, "ground_state": {"method": "r²SCAN", "program": "dft", "energy_above_hull_meV_per_atom": 7, "magnetic_order": "none"}, "notes_on_the_results": {"notes": ["Every transition is moved up by 1.29 eV, which makes the least direct gap 6.71 eV, as in HSE06. The band gap in HSE06 is 6.47 eV, and without phonons nothing is absorbed between the two.", "The transition across r²SCAN's least direct gap, at a point near k = (0.03, 0, 0.08), is forbidden or nearly so: its Kane energy 2|p|²/m is under 0.01 eV. The first transition at that point whose mean Kane energy is 1 eV or more lies 1.67 eV higher.", "Direct absorption that is under 1 per μm, but can still matter in a thick piece, begins at the least direct gap of 6.71 eV.", "Some polarisation reaches 1 per μm at 7.17 eV, and at 7.61 eV all of them do, a spread of 0.44 eV. The first polarisation lies along b and the last at 25° from c, 90° apart.", "Up to 14 eV, the mean ε₂, smoothed by 0.1 eV, has peaks of 0.93 at 7.9 eV, 1.0 at 8.8 eV and 5.8 at 11.9 eV."]}, "run_times": {"this_property": ["HSE06 single point with band energies (12 atoms, 48 k-points, bands at 4 k-points): 11 s on 16 vCPUs (Intel Xeon).", "r²SCAN single point with independent-particle optics (12 atoms, 147 k-points, 70 bands, k·p interpolation between the k-points): 37 s on 4 vCPUs (Intel Xeon).", "r²SCAN single point with independent-particle optics (12 atoms, 147 k-points, 1 k-point for the optics, 21 empty bands): 18 s on 4 vCPUs (Intel Xeon).", "Together these used 6.6 vCPU-minutes."]}}